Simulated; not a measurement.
{"formula": "CaScPd2", "space_group": "P4/mmm", "property": "electric field gradients and quadrupole couplings", "method": {"name": "r²SCAN", "program": "our DFT code", "known_error": "In our tests on 74 crystals, 83 quadrupole couplings of various elements lay typically 10% from the measured ones, and within 25% four times in five, though small ones can be far off."}, "notes": ["The gradients are for atoms at rest. Vzz is the tensor's principal value of largest size. A coupling is the size of eQVzz/h, for the isotope's tabulated quadrupole moment Q (Stone, IAEA, INDC(NDS)-0833, 2021).", "The gradient at Pd is what is left of large parts that cancel. In our repeats of gradients over 0.3 × 10²¹ V/m² that passed our other checks, our DFT code's and VASP's sizes differed by over a quarter at 3 of 36 sites of Pd and 12 of 55 of Pt."], "caution": "Some of these results are doubtful; see the notes after them.", "values": {"sites": {"Ca": {"Vzz_1e21_V_per_m2": -1.63, "asymmetry": 0.0, "isotope": "43Ca", "quadrupole_coupling_size_MHz": 1.61, "highest_NQR_line_MHz": 0.345}, "Sc": {"Vzz_1e21_V_per_m2": 1.13, "asymmetry": 0.0, "Vzz_axis": "along c", "isotope": "45Sc", "quadrupole_coupling_size_MHz": 6.03, "highest_NQR_line_MHz": 1.29}, "Pd": {"Vzz_1e21_V_per_m2": -1.2, "asymmetry": 0.0, "isotope": "105Pd", "quadrupole_coupling_size_MHz": 19.1, "highest_NQR_line_MHz": 5.73}}}, "structure": {"cell": {"a": 3.358, "c": 7.001}, "sites": [["Ca", "1a", 0, 0, 0], ["Sc", "1b", 0, 0, 0.5], ["Pd", "2h", 0.5, 0.5, 0.2863]], "relaxed_in": "r²SCAN", "starting_structure": "a calculated one from the Alexandria database"}, "ground_state": {"method": "r²SCAN", "program": "our DFT code", "energy_above_hull_meV_per_atom": 0, "magnetic_order": "none"}, "notes_on_the_results": {"notes": ["At Ca and Pd, a coarser mesh of k-points may change the gradient by up to a quarter, or by 0.04 × 10²¹ V/m² where it is small."]}, "run_times": {"this_property": ["Our DFT code, r²SCAN single point with electric field gradients (4 atoms, 12,672 k-points): 18 s on 16 vCPUs (AMD EPYC).", "Our DFT code, r²SCAN single point with electric field gradients (4 atoms, 5,054 k-points): 19 s on 4 vCPUs (AMD EPYC).", "Together these used 6.1 vCPU-minutes."]}}